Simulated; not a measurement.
{"formula": "MgCoF6", "space_group": "P-31c", "property": "infrared spectrum", "method": {"name": "r²SCAN+U (U = 2.3 eV on Co), from the harmonic vibrations at Γ and the Born charges, with those charges from Berry phases, and with the electronic permittivity in HSE06", "program": "dft", "known_error": "In our tests of r²SCAN on 200 measured infrared and Raman lines of 41 crystals, half of the frequencies were within 1.6% and nine in ten within 7%, soft ones worst, but no intensity was compared with a measurement; none of those tests was on a magnet."}, "notes": ["In our tests HSE06's electronic permittivity was 5% below the measured one in MnO, and 7 to 25% below PBEsol+U's in four oxides.", "By symmetry, the optical modes are 3A1g + 7Eg, seen in Raman spectra alone; 4A2u + 8Eu, seen in infrared spectra alone; and 4A1u + 4A2g, seen in neither.", "Only a few kinds of bond are examined in naming a mode's motion, so it may also stretch others.", "The magnetic order has less symmetry than the atoms, and the modes are averaged over its domains, so any splitting that it causes is left out.", "The lines are at their harmonic, transverse frequencies. Stability away from Γ wasn't calculated. Intensities are areas, averaged over directions and for a mole of the formula as it's written. A relative one has the largest as 100, and is null where symmetry forbids the line. Brackets give the direction of the field that is absorbed. Only the main shares of the kinetic energy are given.", "The remaining notes are on the crystal's structure and ground state.", "In our tests on five chlorides and bromides, the gap in r²SCAN with a U was up to 1.5 eV too narrow. We have tested no fluoride, whose gap may be several eV too narrow.", "r²SCAN+U can choose the wrong magnetic order, or give one to a crystal that really has none."], "caution": "Some of these results are doubtful; see the notes after them.", "structure": {"cell": {"a": 4.778, "c": 8.826}, "sites": [["Mg", "2c", "1/3", "2/3", 0.25], ["Co", "2b", 0, 0, 0], ["F", "12i", 0.0137, 0.3122, 0.1165]], "relaxed_in": "r²SCAN+U (U = 2.3 eV on Co)", "starting_structure": "a calculated one from the Alexandria database"}, "values": {"infrared_active_lines": 12, "strongest_line_cm-1": 622, "its_intensity_km_per_mol": 548, "total_intensity_km_per_mol": 2451, "highest_polar_longitudinal_frequency_cm-1": 716, "lines": [{"frequency_cm-1": 113, "symmetry": "Eu (⊥ c)", "relative_intensity": 0, "raman_active": false, "kinetic_energy": "F 67%, Co 33%", "motion": "shifts CoF₆ groups"}, {"frequency_cm-1": 133, "symmetry": "Eg", "relative_intensity": null, "raman_active": true, "kinetic_energy": "F 89%", "motion": "turns CoF₆ groups"}, {"frequency_cm-1": 168, "symmetry": "A2g", "relative_intensity": null, "raman_active": false, "kinetic_energy": "F 87%", "motion": "turns CoF₆ groups"}, {"frequency_cm-1": 169, "symmetry": "Eg", "relative_intensity": null, "raman_active": true, "kinetic_energy": "F 100%", "motion": "turns CoF₆ groups"}, {"frequency_cm-1": 176, "symmetry": "A1u", "relative_intensity": null, "raman_active": false, "kinetic_energy": "F 60%, Co 40%", "motion": "shifts CoF₆ groups"}, {"frequency_cm-1": 222, "symmetry": "Eu (⊥ c)", "relative_intensity": 8, "raman_active": false, "kinetic_energy": "F 93%", "motion": "bends CoF₆ groups"}, {"frequency_cm-1": 224, "symmetry": "A1g", "relative_intensity": null, "raman_active": true, "kinetic_energy": "F 100%", "motion": "turns CoF₆ groups"}, {"frequency_cm-1": 246, "symmetry": "Eu (⊥ c)", "relative_intensity": 22, "raman_active": false, "kinetic_energy": "F 82%, Mg 18%", "motion": "bends CoF₆ groups"}, {"frequency_cm-1": 254, "symmetry": "A2u (∥ c)", "relative_intensity": 34, "raman_active": false, "kinetic_energy": "F 58%, Mg 42%"}, {"frequency_cm-1": 265, "symmetry": "Eg", "relative_intensity": null, "raman_active": true, "kinetic_energy": "Mg 57%, F 43%"}, {"frequency_cm-1": 284, "symmetry": "A2g", "relative_intensity": null, "raman_active": false, "kinetic_energy": "F 87%", "motion": "bends CoF₆ groups"}, {"frequency_cm-1": 301, "symmetry": "Eu (⊥ c)", "relative_intensity": 32, "raman_active": false, "kinetic_energy": "Mg 45%, F 42%"}, {"frequency_cm-1": 308, "symmetry": "A2u (∥ c)", "relative_intensity": 10, "raman_active": false, "kinetic_energy": "F 80%, Co 19%", "motion": "bends CoF₆ groups"}, {"frequency_cm-1": 322, "symmetry": "Eg", "relative_intensity": null, "raman_active": true, "kinetic_energy": "F 100%", "motion": "bends CoF₆ groups"}, {"frequency_cm-1": 332, "symmetry": "A1u", "relative_intensity": null, "raman_active": false, "kinetic_energy": "F 99%", "motion": "bends CoF₆ groups"}, {"frequency_cm-1": 343, "symmetry": "A1g", "relative_intensity": null, "raman_active": true, "kinetic_energy": "F 100%", "motion": "bends CoF₆ groups"}, {"frequency_cm-1": 352, "symmetry": "A1u", "relative_intensity": null, "raman_active": false, "kinetic_energy": "F 78%, Co 22%", "motion": "bends CoF₆ groups"}, {"frequency_cm-1": 370, "symmetry": "Eg", "relative_intensity": null, "raman_active": true, "kinetic_energy": "F 70%, Mg 30%", "motion": "bends CoF₆ groups"}, {"frequency_cm-1": 373, "symmetry": "Eu (⊥ c)", "relative_intensity": 3, "raman_active": false, "kinetic_energy": "F 82%, Co 18%", "motion": "bends CoF₆ groups"}, {"frequency_cm-1": 397, "symmetry": "A2u (∥ c)", "relative_intensity": 35, "raman_active": false, "kinetic_energy": "F 44%, Mg 44%", "motion": "stretches Mg–F"}, {"frequency_cm-1": 405, "symmetry": "A2g", "relative_intensity": null, "raman_active": false, "kinetic_energy": "Mg 62%, F 38%", "motion": "stretches Mg–F"}, {"frequency_cm-1": 413, "symmetry": "Eu (⊥ c)", "relative_intensity": 36, "raman_active": false, "kinetic_energy": "F 62%, Mg 22%, Co 16%", "motion": "bends CoF₆ groups"}, {"frequency_cm-1": 483, "symmetry": "Eg", "relative_intensity": null, "raman_active": true, "kinetic_energy": "F 100%", "motion": "stretches Co–F antisymmetrically"}, {"frequency_cm-1": 499, "symmetry": "Eg", "relative_intensity": null, "raman_active": true, "kinetic_energy": "F 98%", "motion": "stretches Co–F antisymmetrically"}, {"frequency_cm-1": 614, "symmetry": "A2u (∥ c)", "relative_intensity": 87, "raman_active": false, "kinetic_energy": "F 60%, Co 40%", "motion": "stretches Co–F antisymmetrically"}, {"frequency_cm-1": 615, "symmetry": "Eu (⊥ c)", "relative_intensity": 80, "raman_active": false, "kinetic_energy": "F 56%, Co 44%", "motion": "stretches Co–F antisymmetrically"}, {"frequency_cm-1": 619, "symmetry": "A1g", "relative_intensity": null, "raman_active": true, "kinetic_energy": "F 100%", "motion": "stretches Co–F symmetrically"}, {"frequency_cm-1": 622, "symmetry": "Eu (⊥ c)", "relative_intensity": 100, "raman_active": false, "kinetic_energy": "F 58%, Co 42%", "motion": "stretches Co–F antisymmetrically"}, {"frequency_cm-1": 635, "symmetry": "A2g", "relative_intensity": null, "raman_active": false, "kinetic_energy": "F 88%", "motion": "stretches Co–F symmetrically"}, {"frequency_cm-1": 701, "symmetry": "A1u", "relative_intensity": null, "raman_active": false, "kinetic_energy": "F 63%, Co 37%", "motion": "stretches Co–F antisymmetrically"}]}, "ground_state": {"method": "r²SCAN+U", "program": "dft", "energy_above_hull_meV_per_atom": 11, "magnetic_order": "antiferromagnetic"}, "notes_on_the_results": {"notes": ["The second strongest line, at 614 cm⁻¹, is 87% as strong as the strongest, so a small error could make them change places.", "The Born charges, as means over directions and each element's atoms, are 2.55 for Mg, 3.07 for Co and −0.94 for F. A line's dipole needn't follow from the mean Born charges, since their principal values run from −1.85 to −0.46 for F.", "The remaining notes are on the crystal's structure and ground state.", "The crystal lies 11 meV per atom above another structure of this formula, one from the Materials Project in space group R-3."]}, "run_times": {"this_property": ["r²SCAN+U finite-difference Γ-point phonons with their ground state (32 atoms, 54 k-points, spin-polarised): 27 min on 16 vCPUs (Intel Xeon).", "r²SCAN+U single point with Berry-phase polarisation, 25 runs (32 atoms, 96 k-points, spin-polarised): 23 s to 2.3 min each on 16 vCPUs, summing to 40 min.", "HSE06 single point (32 atoms, 16 k-points, spin-polarised): 14 min on 16 vCPUs (Intel Xeon).", "HSE06 DFPT permittivity and Born charges with their ground state (32 atoms, 16 k-points, spin-polarised): 16 min on 32 vCPUs (Intel Xeon).", "Together these used 30 vCPU-hours."]}}